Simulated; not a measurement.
{"formula": "Ba2CuGa3Sn4", "space_group": "P-4m2", "property": "electric field gradients and quadrupole couplings", "method": {"name": "r²SCAN", "program": "dft", "known_error": "In our tests on 74 crystals, 83 quadrupole couplings of various elements lay typically 10% from the measured ones, and within 25% four times in five, though small ones can be far off."}, "notes": ["The gradients are for atoms at rest. Vzz is the tensor's principal value of largest size. A coupling is the size of eQVzz/h, for the isotope's tabulated quadrupole moment Q (Stone, IAEA, INDC(NDS)-0833, 2021). A site's number counts its element's sites in the structure's order.", "Spin–orbit coupling is left out, which can move the gradients at and beside Sn. In our tests it moved some heavy elements' by next to nothing, and Bi's in Bi₂Se₃ by over half.", "The remaining notes are on the crystal's structure and ground state.", "r²SCAN puts grey tin, the reference for Sn, about 0.1 eV per atom too far below white tin, the metal (against the real difference in Mehl et al., arXiv:2010.07168). So a metal's formation energy can be about 0.1 eV too high for each Sn atom, as our fit to measured intermetallics also finds, with a wide scatter. That changes its energy above the hull only where elemental Sn is a competing phase."], "values": {"sites": {"Ba": {"Vzz_1e21_V_per_m2": -2.27, "asymmetry": 0.32, "isotope": "137Ba", "quadrupole_coupling_size_MHz": 13.0, "highest_NQR_line_MHz": 6.6}, "Cu": {"Vzz_1e21_V_per_m2": -1.32, "asymmetry": 0.0, "Vzz_axis": "along c", "isotope": "63Cu", "quadrupole_coupling_size_MHz": 7.05, "highest_NQR_line_MHz": 3.52}, "Ga1": {"Vzz_1e21_V_per_m2": -5.59, "asymmetry": 0.0, "isotope": "69Ga", "quadrupole_coupling_size_MHz": 23.1, "highest_NQR_line_MHz": 11.6}, "Ga2": {"Vzz_1e21_V_per_m2": -2.66, "asymmetry": 0.12, "isotope": "69Ga", "quadrupole_coupling_size_MHz": 11.0, "highest_NQR_line_MHz": 5.5}, "Sn1": {"Vzz_1e21_V_per_m2": -14.7, "asymmetry": 0.0}, "Sn2": {"Vzz_1e21_V_per_m2": -15.7, "asymmetry": 0.0}, "Sn3": {"Vzz_1e21_V_per_m2": -11.9, "asymmetry": 0.16}}}, "structure": {"cell": {"a": 4.936, "c": 10.778}, "sites": [["Ba", "2g", 0, 0.5, 0.2356], ["Cu", "1a", 0, 0, 0], ["Ga", "1b", 0.5, 0.5, 0], ["Ga", "2g", 0, 0.5, 0.6298], ["Sn", "1c", 0.5, 0.5, 0.5], ["Sn", "1d", 0, 0, 0.5], ["Sn", "2g", 0, 0.5, 0.8814]], "relaxed_in": "r²SCAN", "starting_structure": "a calculated one from the Alexandria database"}, "ground_state": {"method": "r²SCAN", "program": "dft", "energy_above_hull_meV_per_atom": 61, "magnetic_order": "none"}, "notes_on_the_results": {"notes": ["By Löwdin's projections, Cu's d orbitals hold 9.77 electrons, and dxy + dx²−y² − (dxz + dyz)/2 − dz² is −0.01, with z along the axis of Vzz. These counts move charge from anions to cations, so they compare only between sites with like neighbours, and to about 0.03 electron. A positive imbalance makes Vzz more positive, but uneven p orbitals, which aren't counted, often outweigh it.", "At Ba, Ga1, Ga2, Sn1, Sn2 and Sn3, a coarser mesh of k-points may change the gradient by up to a quarter, or by 0.04 × 10²¹ V/m² where it is small."]}, "run_times": {"this_property": ["r²SCAN single point with electric field gradients, 2 runs (10 atoms): 18 s (726 k-points) and 32 s (1,440 k-points) on 16 vCPUs (AMD EPYC).", "r²SCAN single point (10 atoms, 384 k-points): 56 s on 4 vCPUs (AMD EPYC).", "Together these used 17 vCPU-minutes."]}}